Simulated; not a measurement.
{"formula": "Ca3ZrZn4", "space_group": "P4/mmm", "property": "Bader charges", "method": {"name": "r²SCAN, with Bader's analysis of the density", "program": "our DFT code", "known_error": "In our tests on over 100 crystals, our DFT code's and VASP's mean charges of an element differed by 0.01 e in the median, and by about 0.3 e at most, in perchlorates, where our DFT code's match a calculation with all the electrons."}, "notes": ["Sites are numbered by element in the order of the structure's list, and are given only where an element's atoms differ by 0.05 e or more.", "A Bader charge is not an oxidation state: in a salt it's usually smaller, and in an alloy it also counts how the atoms share the space.", "Our own script averages the atoms' charges, and gives any maximum of the density on a bond between two like atoms of a non-metal or metalloid to those atoms.", "Electrons between the atoms, as in an electride, count as an atom's unless the density has a maximum there."], "structure": {"cell": {"a": 3.531, "c": 14.403}, "sites": [["Ca", "1a", 0, 0, 0], ["Ca", "2g", 0, 0, 0.2601], ["Zr", "1b", 0, 0, 0.5], ["Zn", "2h", 0.5, 0.5, 0.1272], ["Zn", "2h", 0.5, 0.5, 0.3995]], "relaxed_in": "r²SCAN", "starting_structure": "a calculated one from the Alexandria database"}, "values": {"mean_charges_e": {"Ca": 1.28, "Zr": 1.15, "Zn": -1.25}, "charges_of_unlike_sites_e": {"Zn1": -1.31, "Zn2": -1.19}, "mean_basin_volumes_Å3": {"Ca": 15.1, "Zr": 18.1, "Zn": 29.1}}, "ground_state": {"method": "r²SCAN", "program": "our DFT code", "energy_above_hull_meV_per_atom": 46, "magnetic_order": "none"}, "run_times": {"this_property": ["Our DFT code, r²SCAN single point with Bader charges (8 atoms, 484 k-points): 17 s on 4 vCPUs (AMD EPYC)."]}}